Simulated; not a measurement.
{"material": "amorphous Sb₃₃Ge₅Te₆₂", "nominal_atomic_percent": {"Ge": 5.0, "Sb": 33.0, "Te": 62.0}, "how_its_cells_were_made": "A learned potential (a NEP) cooled 6 melts of about 100 atoms (starting temperature 1200 K) at 2.1 K/ps, under 0.3 GPa, and another, PET-MAD, annealed them. VASP, in r²SCAN+rVV10 without spin, then relaxed each glass's atoms and volume at 0 K. The melts were cooled under a load, which was chosen to bring six trial glasses near their measured densities. So fast a quench leaves more disorder than a real glass has, and the composition may really crystallise or unmix.", "cell": "Number 3 of 6. One cell's values scatter about the glass's.", "atoms_in_the_cell": {"Ge": 5, "Sb": 32, "Te": 61}, "structure": {"method": "A learned potential's quench, last relaxed in r²SCAN+rVV10 by our DFT code.", "cubic_cell_side_angstrom": 15.087, "positions_angstrom": {"Ge": [[9.72, 12.47, 6.45], [2.37, 9.99, 7.25], [2.51, 6.68, 0.7], [6.2, 7.77, 1.45], [4.13, 1.05, 7.47]], "Sb": [[13.34, 14.5, 5.43], [1.31, 2.79, 14.14], [5.26, 0.29, 4.01], [13.01, 12.75, 9.57], [10.83, 2.18, 13.92], [13.81, 13.28, 1.51], [7.31, 12.44, 1.57], [0.53, 5.48, 4.46], [0.32, 1.28, 9.96], [9.26, 9.26, 13.73], [14.31, 9.15, 5.53], [1.11, 13.27, 12.77], [11.34, 6.41, 7.78], [8.13, 13.4, 12.81], [5.47, 3.39, 0.9], [13.44, 5.57, 14.76], [9.77, 8.48, 2.61], [13.72, 9.27, 14.68], [3.75, 14.03, 0.28], [13.37, 2.17, 2.24], [14.81, 8.74, 9.9], [4.92, 11.49, 9.32], [12.11, 12.99, 13.49], [13.02, 2.44, 8.62], [3.41, 3.77, 10.78], [4.19, 8.29, 12.11], [6.64, 6.41, 9.75], [4.15, 6.76, 6.38], [6.69, 1.99, 11.91], [9.67, 4.1, 10.89], [10.82, 3.81, 4.84], [9.18, 0.73, 4.92]], "Te": [[6.39, 9.63, 10.81], [0.69, 4.11, 11.68], [1.92, 10.56, 9.77], [8.6, 9.0, 6.79], [10.31, 11.58, 11.84], [10.67, 10.36, 5.09], [5.02, 5.69, 2.62], [9.9, 3.97, 7.53], [1.18, 7.97, 3.12], [6.47, 14.92, 0.02], [8.27, 3.84, 13.47], [8.14, 4.32, 3.99], [0.23, 15.04, 3.13], [12.84, 9.63, 8.07], [13.26, 7.47, 1.77], [11.06, 14.46, 7.48], [0.79, 7.57, 13.74], [4.16, 8.81, 0.14], [12.05, 7.61, 13.08], [3.24, 14.36, 5.8], [6.87, 10.96, 14.27], [2.77, 0.7, 12.96], [13.97, 2.15, 5.96], [12.59, 14.92, 11.42], [3.5, 1.79, 2.22], [0.44, 4.15, 1.9], [9.91, 14.15, 14.9], [4.66, 0.02, 9.82], [10.62, 10.49, 0.79], [6.54, 3.54, 9.48], [13.22, 11.25, 3.41], [11.91, 6.39, 4.89], [8.02, 1.89, 2.52], [8.5, 6.94, 0.43], [11.2, 4.13, 0.97], [1.09, 7.63, 7.22], [7.65, 13.42, 5.06], [3.39, 6.42, 9.85], [7.19, 9.54, 3.17], [9.55, 6.85, 10.41], [0.15, 13.98, 8.28], [6.9, 13.46, 9.19], [3.63, 4.54, 14.02], [2.16, 2.77, 8.24], [0.94, 11.35, 5.51], [14.13, 10.98, 11.76], [3.72, 12.19, 13.0], [13.63, 1.1, 14.71], [6.33, 6.53, 12.71], [3.06, 4.41, 5.04], [6.88, 6.21, 6.51], [5.94, 2.3, 6.06], [4.63, 12.35, 2.54], [4.94, 10.14, 6.83], [12.24, 3.78, 12.01], [9.09, 11.13, 8.6], [13.82, 5.15, 8.64], [3.78, 8.52, 4.1], [1.01, 12.12, 0.31], [11.28, 14.77, 3.34], [9.07, 0.73, 11.14]]}}, "density": {"method": "The volume that VASP's r²SCAN+rVV10 gave after the learned potential's quench.", "known_error": "It was about 4% under the measured density in 32 chalcogenide glasses and films.", "g_per_cm3": 5.82}, "thermal_conductivity": {"method": "Calculated by the harmonic theory of Allen and Feldman, in r²SCAN+rVV10 without spin, by our plane-wave PAW DFT code. That relaxed the cell's atoms again at its volume, to 0.003 eV/Å, and found its force constants by perturbation theory, at 300 eV and Γ. They were interpolated to 4×4×4 wavevectors. The long-ranged forces of the Born charges are left out in this cell, and the levels there are smeared by 0.05 eV. A mode's diffusivity sums its couplings to the others by the heat flux, and we gave that sum's delta function a Gaussian's standard deviation of 0.27 meV, which is four spacings of the lower half of the modes. The modes have Bose–Einstein statistics, and the structure is frozen at every temperature. Anharmonicity, the long free paths of sound waves, any electrons' heat and a film's interfaces are left out.", "known_error": "It usually reads low, and it failed its check on changes. For about 35 chalcogenide glasses and films at room temperature, it gave a median of about 0.75 of the measured value, and 0.6 to 1.15 for eight in ten. Most bulk selenides read about 0.7, as did Ge₂Sb₂Te₅, the best-measured film, while one laboratory's films and two Te-rich glasses mostly read high. It followed the changes among bulk Ge–Ga–Se glasses, but among like tellurides it did worse than assuming none. Other temperatures are unchecked, and many such glasses soften or crystallise below 600 K.", "at_300_k_w_per_m_k": 0.157, "along_x_y_and_z_at_300_k_w_per_m_k": [0.161, 0.148, 0.163], "by_temperature_w_per_m_k": {"100 K": 0.148, "150 K": 0.153, "200 K": 0.156, "250 K": 0.157, "300 K": 0.157, "400 K": 0.158, "500 K": 0.158, "600 K": 0.158}, "notes_on_the_results": {"cautions": ["Its response to a field was very uneven, or off by over 10% by the program's estimate, so it was run again without the field."]}}, "notes_on_the_results": {"remarks": ["6 of the 6 melts showed Bragg peaks at first, and ended amorphous only when cooled again, faster."]}, "run_times": ["r²SCAN+rVV10 relaxation, perturbation theory with a field and Allen–Feldman sums in our DFT code (98 atoms): 2,788 s on 16 vCPUs (AMD EPYC).", "r²SCAN+rVV10 relaxation, perturbation theory and Allen–Feldman sums in our DFT code (98 atoms): 2,947 s on 16 vCPUs (AMD EPYC)."]}